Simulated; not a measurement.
{"formula": "Bi4PdO7", "space_group": "C2/m", "property": "relaxed structure and formation energy", "method": {"name": "r²SCAN", "program": "dft", "known_error": "On oxides and halides in our tests, it missed measured formation enthalpies by 0.07 eV per atom and volumes by 1% on average. Its competing phases and elements may have used any of our builds. Put on one zero, their energies agreed within 0.13 meV per atom in nine of ten, but about one magnetic run in fifty ended in another state."}, "notes": ["The values with spin–orbit coupling rest on a further run, with no atom moved. All the others leave it out. In our tests on four compounds of Pb, formation energies lay 0.12 eV per atom below measured enthalpies on average without the coupling, and 0.03 below with it.", "The hull is built from a list of measured and predicted phases of these elements, in the same method. Most of those were relaxed by a learned potential and then loosely by DFT, which in a few left the potential's cell as it was.", "In our tests the cohesive energies of 22 transition metals missed by 0.4 eV per atom on average, and a compound carries its elements' errors in proportion.", "Without spin–orbit coupling, which lowers free atoms of Tl, Pb, Bi and Po, the cohesive energy is too high.", "A label such as Bi1 counts that element's sites, in the structure's order.", "Our list of phases has no other structure of this formula, so none was compared."], "caution": "Some of these results are doubtful; see the notes after them.", "values": {"formation_energy_eV_per_atom": -1.076, "energy_above_hull_meV_per_atom": 100, "cohesive_energy_eV_per_atom": 3.84, "band_gap_eV": 0.22, "gap_is_direct": false, "least_direct_gap_eV": 0.77, "density_g_per_cm3": 9.89, "volume_Å3_per_atom": 14.74, "magnetic_order": "none", "formation_energy_with_spin_orbit_eV_per_atom": -0.917, "band_gap_with_spin_orbit_eV": 0.17, "least_direct_gap_with_spin_orbit_eV": 0.74, "dimensions_of_bonding": 3, "is_polar": false, "nearest_neighbours_Å": {"Pd–O": 2.0, "Bi–O": 2.14}, "neighbours": {"Bi1": "7 O (5 at 2.14 to 2.55 and 2 at 2.95 Å) [1 more O at 3.51 Å]", "Bi2": "8 O at 2.39 to 2.88 Å", "Pd": "4 O (2 at 2.00 and 2 at 2.04 Å) [PdO₄ square]", "O1": "2 Pd at 2.00 Å (180° apart) and 4 Bi (2 at 2.55 and 2 at 2.88 Å)", "O2": "1 Pd at 2.04 Å and 5 Bi (1 at 2.49, 2 at 2.59 and 2 at 2.95 Å)", "O3": "4 Bi (1 at 2.14, 2 at 2.40 and 1 at 2.53 Å)", "O4": "4 Bi (2 at 2.31, 1 at 2.39 and 1 at 2.41 Å)"}, "shortest_distances_of_other_pairs_Å": {"Bi–Pd": 3.24, "Bi–Bi": 3.59}, "lowest_mixture_of_other_formulas": [{"formula": "Bi2PdO4", "space_group": "P4/ncc", "share_of_atoms": 0.583, "formation_energy_eV_per_atom": -1.1, "structure_is_from": "the Materials Project"}, {"formula": "Bi2O3", "space_group": "P2_1/c", "share_of_atoms": 0.417, "formation_energy_eV_per_atom": -1.284, "structure_is_from": "the Materials Project"}], "energy_above_that_mixture_meV_per_atom": 100}, "structure": {"cell": {"a": 13.112, "b": 4.003, "c": 9.144, "beta": 132.5}, "sites": [["Bi", "4i", 0.247, 0, 0.8342], ["Bi", "4i", 0.421, 0, 0.6198], ["Pd", "2a", 0, 0, 0], ["O", "2b", 0, 0.5, 0], ["O", "4i", 0.0663, 0, 0.8527], ["O", "4i", 0.2034, 0, 0.5627], ["O", "4i", 0.3672, 0, 0.3132]], "relaxed_in": "r²SCAN", "before_relaxation": {"source": "a calculated one from the Open Quantum Materials Database", "space_group": "C2/m", "cell": {"a": 13.111, "b": 4.025, "c": 9.154, "beta": 132.95}, "sites": [["Bi", "4i", 0.2514, 0, 0.84], ["Bi", "4i", 0.419, 0, 0.6152], ["Pd", "2a", 0, 0, 0], ["O", "2b", 0, 0.5, 0], ["O", "4i", 0.0859, 0, 0.8781], ["O", "4i", 0.1992, 0, 0.5521], ["O", "4i", 0.3669, 0, 0.3168]]}}, "notes_on_the_results": {"notes": ["DFT reaches this structure both by itself and after a learned potential has taken the relaxation's first steps. No distortion of lower symmetry was looked for, except any that an order of spins or orbitals brings, so the crystal may be unstable against one.", "With a gap as narrow as this crystal's, r²SCAN can put the wrong valley lowest, as it does in Ge.", "Through its 7 O, Bi1 shares a face with 1 Bi, edges with 9 Bi and 2 Pd, and corners with 3 Bi and 1 Pd. Through its 8 O, Bi2 shares a face with 1 Bi, edges with 10 Bi and 2 Pd, and corners with 3 Bi. Through its 4 O, Pd shares edges with 8 Bi, and corners with 2 Bi and 2 Pd (Pd–O–Pd 180°).", "The formation energy is relative to rhombohedral Bi, fcc Pd (ferromagnetic in r²SCAN, unlike the real metal; the moments lower that metal by about 10 meV per Pd atom) and O₂ molecules.", "No moments survive from a start with parallel spins.", "The band gap is indirect, from the zone-boundary point k = (0.5, 0.5, −0.5) to the zone-boundary point k = (0, 0, 0.5). The least direct gap lies at Γ. Here k is in the reciprocal axes of the conventional cell.", "Spin–orbit coupling changes the gap by at most a third, and on average narrows the direct gaps by under a third of the least one, so the bands are taken not to be inverted by it.", "In r²SCAN, a gap as narrow as this crystal's is often half the real one, or less."]}, "run_times": {"relaxation_and_ground_state": ["The learned potential PET-MAD, first guess at the structure, which DFT may not use (12 atoms): 15 s on 4 vCPUs (AMD EPYC).", "r²SCAN single point, 8 runs (12 atoms): from 9 s (72 k-points, light settings) to 25 s (240 k-points) on 4 vCPUs (AMD EPYC), summing to 2.2 min.", "r²SCAN relaxation, 2 runs (12 atoms, 8 steps): 9 s (72 k-points) and 13 s (120 k-points) on 16 vCPUs (AMD EPYC).", "r²SCAN single point with band energies (12 atoms, 144 k-points, bands at 184 k-points): 15 s on 16 vCPUs (Intel Xeon).", "r²SCAN single point with band energies (12 atoms, 144 k-points, bands at 22 k-points): 17 s on 4 vCPUs (AMD EPYC).", "r²SCAN+SOC single point with band energies, 2 runs (12 atoms, 72 k-points): 9 s (bands at 12 k-points) and 15 s (with a search for the band edges over many further k-points) on 16 vCPUs (AMD EPYC).", "Together these used 27 vCPU-minutes."]}}